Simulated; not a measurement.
{"formula": "Na2BiAuCl6", "space_group": "P1", "property": "Bader charges", "method": {"name": "r²SCAN+rVV10, with Bader's analysis of the density", "program": "our DFT code", "known_error": "In our tests on over 100 crystals, our DFT code's and VASP's mean charges of an element differed by 0.01 e in the median, and by about 0.3 e at most, in perchlorates, where our DFT code's match a calculation with all the electrons."}, "notes": ["Sites are numbered by element in the order of the structure's list, and are given only where an element's atoms differ by 0.05 e or more.", "A Bader charge is not an oxidation state: in a salt it's usually smaller, and in an alloy it also counts how the atoms share the space.", "Our own script averages the atoms' charges, and gives any maximum of the density on a bond between two like atoms of a non-metal or metalloid to those atoms.", "The values leave out spin–orbit coupling.", "The remaining notes are on the crystal's structure and ground state.", "Without spin–orbit coupling, the gap in r²SCAN+rVV10 of a compound of Pb, Bi or Po can be far wider than the real one, as it is in PbTe and Bi₂Te₃.", "With spin–orbit coupling a gap in r²SCAN+rVV10 is usually too narrow, so it needn't be nearer the real one than the gap without."], "values": {"mean_charges_e": {"Na": 0.89, "Bi": 1.73, "Au": 0.35, "Cl": -0.64}, "charges_of_unlike_sites_e": {"Cl1": -0.7, "Cl2": -0.71, "Cl3": -0.55, "Cl4": -0.67, "Cl5": -0.66, "Cl6": -0.56}, "mean_basin_volumes_Å3": {"Na": 9.2, "Bi": 20.6, "Au": 29.1, "Cl": 32.7}}, "structure": {"cell": {"a": 6.929, "b": 6.982, "c": 7.379, "alpha": 90.9, "beta": 115.04, "gamma": 120.85}, "sites": [["Na", "1a", 0, 0, 0], ["Na", "1a", 0.0547, 0.5031, 0.5533], ["Bi", "1a", 0.6501, 0.3057, 0.9512], ["Au", "1a", 0.6451, 0.8833, 0.2548], ["Cl", "1a", 0.1252, 0.4074, 0.2228], ["Cl", "1a", 0.1763, 0.224, 0.7461], ["Cl", "1a", 0.4974, 0.111, 0.2595], ["Cl", "1a", 0.5303, 0.9276, 0.7269], ["Cl", "1a", 0.8255, 0.5827, 0.7461], ["Cl", "1a", 0.8651, 0.7234, 0.261]], "relaxed_in": "r²SCAN+rVV10", "starting_structure": "a calculated one from the Alexandria database"}, "ground_state": {"method": "r²SCAN+rVV10", "program": "our DFT code", "energy_above_hull_meV_per_atom": 53, "magnetic_order": "none"}, "run_times": {"this_property": ["Our DFT code, r²SCAN+rVV10 single point with Bader charges (10 atoms, 168 k-points): 19 s on 16 vCPUs (Intel Xeon)."]}}